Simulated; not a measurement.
{"formula": "La3Ni13B2", "space_group": "P6/mmm", "property": "a calculation that gave no result", "of": {"calculation": "the Boltzmann equation for a magnet"}, "method": {"name": "An attempt at harmonic phonons and their coupling to each spin's electrons by linear response in PBEsol, without spin–orbit coupling, and then at the Boltzmann equation", "program": "dft"}, "caution": "The crystal's structure or ground state is in some doubt; see the notes after the results.", "structure": {"cell": {"a": 5.039, "c": 10.859}, "sites": [["La", "1a", 0, 0, 0], ["La", "2e", 0, 0, 0.3277], ["Ni", "3g", 0.5, 0, 0.5], ["Ni", "4h", "1/3", "2/3", 0.3192], ["Ni", "6i", 0.5, 0, 0.1319], ["B", "2c", "1/3", "2/3", 0]], "relaxed_in": "r²SCAN", "starting_structure": "a calculated one from the Materials Project"}, "ground_state": {"method": "r²SCAN", "program": "dft", "energy_above_hull_meV_per_atom": 5, "magnetic_order": "antiferromagnetic", "kind_of_order_is_decided_in_this_method": false}, "notes_on_the_results": {"notes": ["It was stopped before it finished.", "The remaining notes are on the crystal's structure and ground state.", "The magnetic order is undecided, since the lowest states are too close to rank with confidence. DFT often gives a metal weak moments that the real one lacks, so this one's may not be real."]}, "run_times": {"this_calculation": ["PBEsol single point (36 atoms, 50 k-points, spin-polarised): 59 s on 4 vCPUs (Intel Xeon).", "PBEsol single point (36 atoms, 300 k-points, spin-polarised): 1.7 min on 16 vCPUs (Intel Xeon).", "PBEsol relaxation (36 atoms, 128 k-points, spin-polarised, 7 steps): 47 s on 16 vCPUs (AMD EPYC).", "PBEsol DFPT electron–phonon coupling with its ground state and Boltzmann resistivity, unfinished (36 atoms, 72 k-points, 9-point q-mesh, spin-polarised): 20 h on 60 vCPUs (Intel Xeon).", "Together these used 1201 vCPU-hours."]}}